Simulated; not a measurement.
{"formula": "C23H34O3", "space_group": "P1", "property": "electric field gradients and quadrupole couplings", "method": {"name": "r²SCAN+rVV10", "program": "dft", "known_error": "In our tests on 74 crystals, 83 quadrupole couplings of various elements lay typically 10% from the measured ones, and within 25% four times in five, though small ones can be far off."}, "notes": ["The gradients are for atoms at rest. Vzz is the tensor's principal value of largest size. A coupling is the size of eQVzz/h, for the isotope's tabulated quadrupole moment Q (Stone, IAEA, INDC(NDS)-0833, 2021). A site's number counts its element's sites in the structure's order.", "Our tests had no ²H. Where water or a CH₃, NH₃ or NH₄ group turns, a measured coupling is an average, and can be far smaller.", "The remaining notes are on the crystal's structure and ground state.", "In a crystal of molecules, the gap in r²SCAN+rVV10 was typically 35 to 45% narrower than by G₀W₀ in our tests."], "caution": "Some of these results are doubtful; see the notes after them.", "values": {"sites": {"C1": {"Vzz_1e21_V_per_m2": -0.56, "asymmetry": 0.38}, "C2": {"Vzz_1e21_V_per_m2": -1.52, "asymmetry": 0.72}, "C3": {"Vzz_1e21_V_per_m2": 4.49, "asymmetry": 0.31}, "C4": {"Vzz_1e21_V_per_m2": -0.54, "asymmetry": 0.35}, "C5": {"Vzz_1e21_V_per_m2": 0.88, "asymmetry": 0.42}, "C6": {"Vzz_1e21_V_per_m2": 0.63, "asymmetry": 0.34}, "C7": {"Vzz_1e21_V_per_m2": -0.57, "asymmetry": 0.08}, "C8": {"Vzz_1e21_V_per_m2": -0.47, "asymmetry": 0.99}, "C9": {"Vzz_1e21_V_per_m2": -0.25, "asymmetry": 0.89}, "C10": {"Vzz_1e21_V_per_m2": 0.62, "asymmetry": 0.72}, "C11": {"Vzz_1e21_V_per_m2": 4.79, "asymmetry": 0.09}, "C12": {"Vzz_1e21_V_per_m2": 0.9, "asymmetry": 0.1}, "C13": {"Vzz_1e21_V_per_m2": 0.27, "asymmetry": 0.88}, "C14": {"Vzz_1e21_V_per_m2": -0.51, "asymmetry": 0.71}, "C15": {"Vzz_1e21_V_per_m2": -0.25, "asymmetry": 0.83}, "C16": {"Vzz_1e21_V_per_m2": 0.23, "asymmetry": 0.67}, "C17": {"Vzz_1e21_V_per_m2": -0.182, "asymmetry": 0.85}, "C18": {"Vzz_1e21_V_per_m2": -0.27, "asymmetry": 0.83}, "C19": {"Vzz_1e21_V_per_m2": -3.49, "asymmetry": 0.83}, "C20": {"Vzz_1e21_V_per_m2": 3.44, "asymmetry": 0.13}, "C21": {"Vzz_1e21_V_per_m2": 2.15, "asymmetry": 0.62}, "C22": {"Vzz_1e21_V_per_m2": 2.47, "asymmetry": 0.74}, "C23": {"Vzz_1e21_V_per_m2": 0.51, "asymmetry": 0.21}, "H1": {"Vzz_1e21_V_per_m2": 2.83, "asymmetry": 0.03, "isotope": "2H", "quadrupole_coupling_size_MHz": 0.195, "highest_NQR_line_MHz": 0.148}, "H2": {"Vzz_1e21_V_per_m2": 2.74, "asymmetry": 0.02, "isotope": "2H", "quadrupole_coupling_size_MHz": 0.189, "highest_NQR_line_MHz": 0.143}, "H3": {"Vzz_1e21_V_per_m2": 2.7, "asymmetry": 0.0, "isotope": "2H", "quadrupole_coupling_size_MHz": 0.187, "highest_NQR_line_MHz": 0.14}, "H4": {"Vzz_1e21_V_per_m2": 2.72, "asymmetry": 0.02, "isotope": "2H", "quadrupole_coupling_size_MHz": 0.188, "highest_NQR_line_MHz": 0.142}, "H5": {"Vzz_1e21_V_per_m2": 2.79, "asymmetry": 0.03, "isotope": "2H", "quadrupole_coupling_size_MHz": 0.193, "highest_NQR_line_MHz": 0.146}, "H6": {"Vzz_1e21_V_per_m2": 2.67, "asymmetry": 0.02, "isotope": "2H", "quadrupole_coupling_size_MHz": 0.185, "highest_NQR_line_MHz": 0.139}, "H7": {"Vzz_1e21_V_per_m2": 2.86, "asymmetry": 0.04, "isotope": "2H", "quadrupole_coupling_size_MHz": 0.198, "highest_NQR_line_MHz": 0.15}, "H8": {"Vzz_1e21_V_per_m2": 2.8, "asymmetry": 0.04, "isotope": "2H", "quadrupole_coupling_size_MHz": 0.193, "highest_NQR_line_MHz": 0.147}, "H9": {"Vzz_1e21_V_per_m2": 2.83, "asymmetry": 0.03, "isotope": "2H", "quadrupole_coupling_size_MHz": 0.196, "highest_NQR_line_MHz": 0.148}, "H10": {"Vzz_1e21_V_per_m2": 2.55, "asymmetry": 0.02, "isotope": "2H", "quadrupole_coupling_size_MHz": 0.176, "highest_NQR_line_MHz": 0.133}, "H11": {"Vzz_1e21_V_per_m2": 2.78, "asymmetry": 0.03, "isotope": "2H", "quadrupole_coupling_size_MHz": 0.192, "highest_NQR_line_MHz": 0.145}, "H12": {"Vzz_1e21_V_per_m2": 2.82, "asymmetry": 0.02, "isotope": "2H", "quadrupole_coupling_size_MHz": 0.195, "highest_NQR_line_MHz": 0.147}, "H13": {"Vzz_1e21_V_per_m2": 2.67, "asymmetry": 0.07, "isotope": "2H", "quadrupole_coupling_size_MHz": 0.184, "highest_NQR_line_MHz": 0.141}, "H14": {"Vzz_1e21_V_per_m2": 2.59, "asymmetry": 0.02, "isotope": "2H", "quadrupole_coupling_size_MHz": 0.179, "highest_NQR_line_MHz": 0.135}, "H15": {"Vzz_1e21_V_per_m2": 2.77, "asymmetry": 0.03, "isotope": "2H", "quadrupole_coupling_size_MHz": 0.191, "highest_NQR_line_MHz": 0.145}, "H16": {"Vzz_1e21_V_per_m2": 2.71, "asymmetry": 0.03, "isotope": "2H", "quadrupole_coupling_size_MHz": 0.187, "highest_NQR_line_MHz": 0.142}, "H17": {"Vzz_1e21_V_per_m2": 2.84, "asymmetry": 0.01, "isotope": "2H", "quadrupole_coupling_size_MHz": 0.196, "highest_NQR_line_MHz": 0.148}, "H18": {"Vzz_1e21_V_per_m2": 2.73, "asymmetry": 0.02, "isotope": "2H", "quadrupole_coupling_size_MHz": 0.188, "highest_NQR_line_MHz": 0.142}, "H19": {"Vzz_1e21_V_per_m2": 2.77, "asymmetry": 0.03, "isotope": "2H", "quadrupole_coupling_size_MHz": 0.191, "highest_NQR_line_MHz": 0.145}, "H20": {"Vzz_1e21_V_per_m2": 2.74, "asymmetry": 0.08, "isotope": "2H", "quadrupole_coupling_size_MHz": 0.189, "highest_NQR_line_MHz": 0.146}, "H21": {"Vzz_1e21_V_per_m2": 2.65, "asymmetry": 0.03, "isotope": "2H", "quadrupole_coupling_size_MHz": 0.183, "highest_NQR_line_MHz": 0.139}, "H22": {"Vzz_1e21_V_per_m2": 2.8, "asymmetry": 0.03, "isotope": "2H", "quadrupole_coupling_size_MHz": 0.193, "highest_NQR_line_MHz": 0.147}, "H23": {"Vzz_1e21_V_per_m2": 2.82, "asymmetry": 0.03, "isotope": "2H", "quadrupole_coupling_size_MHz": 0.195, "highest_NQR_line_MHz": 0.148}, "H24": {"Vzz_1e21_V_per_m2": 2.73, "asymmetry": 0.01, "isotope": "2H", "quadrupole_coupling_size_MHz": 0.189, "highest_NQR_line_MHz": 0.142}, "H25": {"Vzz_1e21_V_per_m2": 2.76, "asymmetry": 0.01, "isotope": "2H", "quadrupole_coupling_size_MHz": 0.191, "highest_NQR_line_MHz": 0.144}, "H26": {"Vzz_1e21_V_per_m2": 2.55, "asymmetry": 0.06, "isotope": "2H", "quadrupole_coupling_size_MHz": 0.176, "highest_NQR_line_MHz": 0.135}, "H27": {"Vzz_1e21_V_per_m2": 2.69, "asymmetry": 0.01, "isotope": "2H", "quadrupole_coupling_size_MHz": 0.186, "highest_NQR_line_MHz": 0.14}, "H28": {"Vzz_1e21_V_per_m2": 2.79, "asymmetry": 0.02, "isotope": "2H", "quadrupole_coupling_size_MHz": 0.193, "highest_NQR_line_MHz": 0.146}, "H29": {"Vzz_1e21_V_per_m2": 2.71, "asymmetry": 0.02, "isotope": "2H", "quadrupole_coupling_size_MHz": 0.188, "highest_NQR_line_MHz": 0.142}, "H30": {"Vzz_1e21_V_per_m2": 2.75, "asymmetry": 0.01, "isotope": "2H", "quadrupole_coupling_size_MHz": 0.19, "highest_NQR_line_MHz": 0.143}, "H31": {"Vzz_1e21_V_per_m2": 3.89, "asymmetry": 0.14, "isotope": "2H", "quadrupole_coupling_size_MHz": 0.269, "highest_NQR_line_MHz": 0.211}, "H32": {"Vzz_1e21_V_per_m2": 2.86, "asymmetry": 0.08, "isotope": "2H", "quadrupole_coupling_size_MHz": 0.197, "highest_NQR_line_MHz": 0.152}, "H33": {"Vzz_1e21_V_per_m2": 2.79, "asymmetry": 0.1, "isotope": "2H", "quadrupole_coupling_size_MHz": 0.193, "highest_NQR_line_MHz": 0.149}, "H34": {"Vzz_1e21_V_per_m2": 2.81, "asymmetry": 0.03, "isotope": "2H", "quadrupole_coupling_size_MHz": 0.194, "highest_NQR_line_MHz": 0.147}, "O1": {"Vzz_1e21_V_per_m2": -16.8, "asymmetry": 0.92, "Vzz_axis": "at 89° to the line to its nearest atom, an H", "isotope": "17O", "quadrupole_coupling_size_MHz": 10.4, "highest_NQR_line_MHz": 2.79}, "O2": {"Vzz_1e21_V_per_m2": 15.0, "asymmetry": 0.39, "Vzz_axis": "at 33° to its shortest bond (to C)", "isotope": "17O", "quadrupole_coupling_size_MHz": 9.28, "highest_NQR_line_MHz": 2.71}, "O3": {"Vzz_1e21_V_per_m2": -14.7, "asymmetry": 0.19, "Vzz_axis": "at 90° to its shortest bond (to C)", "isotope": "17O", "quadrupole_coupling_size_MHz": 9.11, "highest_NQR_line_MHz": 2.71}}}, "structure": {"cell": {"a": 6.121, "b": 7.938, "c": 10.717, "alpha": 73.05, "beta": 81.6, "gamma": 70.25}, "sites": [["C", "1a", 0, 0, 0], ["C", "1a", 0.0031, 0.3289, 0.6705], ["C", "1a", 0.1944, 0.349, 0.597], ["C", "1a", 0.2496, 0.085, 0.4879], ["C", "1a", 0.2835, 0.5135, 0.5616], ["C", "1a", 0.3253, 0.434, 0.9353], ["C", "1a", 0.3567, 0.2026, 0.5342], ["C", "1a", 0.4291, 0.9706, 0.4041], ["C", "1a", 0.4512, 0.3235, 0.4133], ["C", "1a", 0.4946, 0.4684, 0.4653], ["C", "1a", 0.4972, 0.5323, 0.8656], ["C", "1a", 0.5428, 0.0804, 0.6336], ["C", "1a", 0.5434, 0.0862, 0.2892], ["C", "1a", 0.5927, 0.8962, 0.1301], ["C", "1a", 0.6408, 0.2132, 0.3337], ["C", "1a", 0.7251, 0.967, 0.2059], ["C", "1a", 0.7254, 0.3429, 0.2163], ["C", "1a", 0.7393, 0.8099, 0.0235], ["C", "1a", 0.8436, 0.4689, 0.7313], ["C", "1a", 0.8515, 0.9436, 0.9275], ["C", "1a", 0.8576, 0.2485, 0.1142], ["C", "1a", 0.8604, 0.0823, 0.1078], ["C", "1a", 0.9018, 0.8019, 0.2923], ["H", "1a", 0.0456, 0.7318, 0.2336], ["H", "1a", 0.0782, 0.0987, 0.9316], ["H", "1a", 0.1437, 0.8748, 0.0388], ["H", "1a", 0.1012, 0.1782, 0.4297], ["H", "1a", 0.1459, 0.6379, 0.5169], ["H", "1a", 0.1833, -0.0072, 0.5704], ["H", "1a", 0.1938, 0.5227, 0.9886], ["H", "1a", 0.2376, 0.4048, 0.8662], ["H", "1a", 0.3236, 0.5412, 0.6482], ["H", "1a", 0.303, 0.398, 0.3496], ["H", "1a", 0.3435, 0.8964, 0.3662], ["H", "1a", 0.4128, 0.3042, 1.0037], ["H", "1a", 0.4145, 0.6651, 0.7981], ["H", "1a", 0.4042, 0.18, 0.2237], ["H", "1a", 0.463, -0.0011, 0.7164], ["H", "1a", 0.4454, 1.0128, 0.0856], ["H", "1a", 0.5042, 0.5909, 0.3883], ["H", "1a", 0.5624, 0.8644, 0.4671], ["H", "1a", 0.5176, 0.7958, 0.1991], ["H", "1a", 0.5911, 0.5567, 0.9341], ["H", "1a", 0.5747, 0.4593, 0.1733], ["H", "1a", 0.6133, 0.1641, 0.6711], ["H", "1a", 0.687, 0.9841, 0.5921], ["H", "1a", 0.658, 0.4115, 0.5148], ["H", "1a", 0.6287, 0.7735, 0.971], ["H", "1a", 0.7128, 0.0686, 0.8824], ["H", "1a", 0.7885, 0.1278, 0.3946], ["H", "1a", 0.8226, 0.6987, 0.3528], ["H", "1a", 0.8323, 0.4075, 0.2485], ["H", "1a", 0.875, 0.6815, 0.0656], ["H", "1a", 0.9223, 0.7968, 0.7982], ["H", "1a", 0.9561, 0.3228, 0.0389], ["H", "1a", 0.9611, 0.2014, 0.6877], ["H", "1a", 0.9761, 0.8504, 0.3565], ["O", "1a", -0.0026, 0.866, 0.8289], ["O", "1a", 0.664, 0.4116, 0.7942], ["O", "1a", 0.8619, 0.6187, 0.7287]], "relaxed_in": "r²SCAN+rVV10", "starting_structure": "a measured one from the Crystallography Open Database"}, "ground_state": {"method": "r²SCAN+rVV10", "program": "dft", "energy_above_hull_meV_per_atom": 109, "magnetic_order": "none"}, "notes_on_the_results": {"notes": ["By Löwdin's projections, O1's p orbital along the axis of Vzz holds 1.92 electrons, and the two across it 1.50 each on average; O2's p orbital along the axis of Vzz holds 1.28 electrons, and the two across it 1.71 each on average; O3's p orbital along the axis of Vzz holds 1.83 electrons, and the two across it 1.49 each on average. These counts move charge from anions to cations, so they compare only between sites with like neighbours, and to about 0.03 electron. In our tests such counts followed large changes of a gradient, but not always those of about 10%.", "Where the asymmetry is near 1, Vzz's sign and axis say little.", "The remaining notes are on the crystal's structure and ground state.", "Its volume ends 7% smaller than in the measured structure from which it began. The calculation leaves out thermal and zero-point expansion."]}, "run_times": {"this_property": ["r²SCAN+rVV10 single point with electric field gradients (60 atoms, 90 k-points): 34 s on 16 vCPUs (AMD EPYC).", "r²SCAN+rVV10 single point (60 atoms, 90 k-points): 44 s on 16 vCPUs (AMD EPYC).", "Together these used 21 vCPU-minutes."]}}